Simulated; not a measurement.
{"formula": "TlHg2TcF6", "space_group": "P2_1/m", "property": "Bader charges", "method": {"name": "r²SCAN+rVV10, with Bader's analysis of the density", "program": "our DFT code", "known_error": "In our tests on over 100 crystals, our DFT code's and VASP's mean charges of an element differed by 0.01 e in the median, and by about 0.3 e at most, in perchlorates, where our DFT code's match a calculation with all the electrons."}, "notes": ["A Bader charge is not an oxidation state: in a salt it's usually smaller, and in an alloy it also counts how the atoms share the space.", "Our own script averages the atoms' charges, and gives any maximum of the density on a bond between two like atoms of a non-metal or metalloid to those atoms.", "The values leave out spin–orbit coupling.", "The remaining notes are on the crystal's structure and ground state.", "Without a U, the gap in r²SCAN+rVV10 of a compound with moments on an open d shell can be several times too narrow.", "r²SCAN+rVV10 can choose the wrong magnetic order, or give one to a crystal that really has none."], "caution": "The crystal's structure or ground state is in some doubt; see the notes after the results.", "structure": {"cell": {"a": 5.209, "b": 9.161, "c": 8.227, "beta": 91.62}, "sites": [["Tl", "2e", 0.2456, 0.25, 0.2904], ["Hg", "4f", 0.2468, 0.0279, 0.9601], ["Tc", "2e", 0.7116, 0.25, 0.6725], ["F", "2e", 0.0327, 0.25, 0.7975], ["F", "2e", 0.376, 0.25, 0.567], ["F", "2e", 0.5472, 0.25, 0.8836], ["F", "2e", 0.8509, 0.25, 0.4557], ["F", "4f", 0.2894, 0.5387, 0.3239]], "relaxed_in": "r²SCAN+rVV10", "starting_structure": "a calculated one from the Alexandria database"}, "values": {"mean_charges_e": {"Tl": 0.88, "Hg": 0.41, "Tc": 2.42, "F": -0.69}, "mean_basin_volumes_Å3": {"Tl": 30.3, "Hg": 28.4, "Tc": 10.5, "F": 15.2}}, "ground_state": {"method": "r²SCAN+rVV10", "program": "our DFT code", "energy_above_hull_meV_per_atom": 67, "magnetic_order": "antiferromagnetic"}, "notes_on_the_results": {"notes": ["The basins leave out 4% of the cell, where the density is under 0.001 electrons per bohr³.", "The remaining notes are on the crystal's structure and ground state.", "The crystal's relaxation began in space group Pmmn with 20 atoms in the primitive cell, and didn't keep that symmetry.", "The ground state's band edges weren't searched for again with spin–orbit coupling, so its gap with that may be too wide."]}, "run_times": {"this_property": ["Our DFT code, r²SCAN+rVV10 single point with Bader charges (40 atoms, 120 k-points, spin-polarised): 5.7 min on 16 vCPUs (Intel Xeon)."]}}